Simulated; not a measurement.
{"formula": "Ba8RhAu2Ga", "space_group": "Cmmm", "property": "Bader charges", "method": {"name": "r²SCAN, with Bader's analysis of the density", "program": "our DFT code", "known_error": "In our tests on over 100 crystals, our DFT code's and VASP's mean charges of an element differed by 0.01 e in the median, and by about 0.3 e at most, in perchlorates, where our DFT code's match a calculation with all the electrons."}, "notes": ["Sites are numbered by element in the order of the structure's list, and are given only where an element's atoms differ by 0.05 e or more.", "A Bader charge is not an oxidation state: in a salt it's usually smaller, and in an alloy it also counts how the atoms share the space.", "Our own script averages the atoms' charges, and gives any maximum of the density on a bond between two like atoms of a non-metal or metalloid to those atoms.", "Electrons between the atoms, as in an electride, count as an atom's unless the density has a maximum there.", "The values leave out spin–orbit coupling."], "structure": {"cell": {"a": 10.741, "b": 10.954, "c": 9.796}, "sites": [["Ba", "4i", 0, 0.2873, 0], ["Ba", "4j", 0, 0.302, 0.5], ["Ba", "8o", 0.1924, 0, 0.2276], ["Rh", "2a", 0, 0, 0], ["Au", "4l", 0, 0.5, 0.2465], ["Ga", "2d", 0, 0, 0.5]], "relaxed_in": "r²SCAN", "starting_structure": "a calculated one from the Alexandria database"}, "values": {"mean_charges_e": {"Ba": 0.92, "Rh": -2.0, "Au": -1.67, "Ga": -1.99}, "charges_of_unlike_sites_e": {"Ba1": 0.77, "Ba2": 1.05, "Ba3": 0.92}, "mean_basin_volumes_Å3": {"Ba": 44.2, "Rh": 46.8, "Au": 55.0, "Ga": 66.0}}, "ground_state": {"method": "r²SCAN", "program": "our DFT code", "energy_above_hull_meV_per_atom": 60, "magnetic_order": "none"}, "notes_on_the_results": {"notes": ["The remaining notes are on the crystal's structure and ground state.", "The crystal's relaxation began in space group P2/m with 12 atoms in the primitive cell, and ended within 0.03 Å of the higher symmetry of space group Cmmm."]}, "run_times": {"this_property": ["Our DFT code, r²SCAN single point with Bader charges (12 atoms, 150 k-points): 32 s on 16 vCPUs (AMD EPYC)."]}}